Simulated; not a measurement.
{"formula": "CrH2", "space_group": "I4/mmm", "property": "magnetic moments under pressure", "method": {"name": "r²SCAN, from cells of slightly less and more volume with the shape and atoms relaxed, at 0 K", "program": "dft", "known_error": "In our tests of r²SCAN on three strongly magnetic metals, the net moment's fall with pressure was within 12% of the measured one in two of them, but three times too small in YFe₂, and in 29 crystals whose d ln m/d ln V was 1 or more, another meta-GGA found no magnetic order in half, and typically differed by a factor of two in the rest."}, "notes": ["r²SCAN can give V, Cr or Mn moments that are too large, or that the real metal lacks, and may then make it far too soft. In one test, on ten metals in which a third or more of the atoms were of those elements and had at least 1 μB, three bulk moduli were 24 to 43% below the measured ones, and the rest within 18%.", "The remaining notes are on the crystal's structure and ground state.", "r²SCAN can give a metal moments that are too large, or that the real one lacks, and can choose the wrong order."], "caution": "The crystal's structure or ground state is in some doubt; see the notes after the results.", "values": {"log_moment_slope_with_log_volume": 0.75, "hydrostatic_bulk_modulus_GPa": 100.0}, "structure": {"cell": {"a": 3.12, "c": 4.142}, "sites": [["Cr", "2a", 0, 0, 0], ["H", "4d", 0, 0.5, 0.25]], "relaxed_in": "r²SCAN", "starting_structure": "a calculated one from the Materials Project"}, "ground_state": {"method": "r²SCAN", "program": "dft", "energy_above_hull_meV_per_atom": 0, "magnetic_order": "antiferromagnetic"}, "notes_on_the_results": {"notes": ["With 2% less and more volume (steps of 0.02 in ln V), and the shape and atoms relaxed, in the same magnetic order, the pressure changes by +2.05 and −1.95 GPa, which is a bulk modulus of 100 GPa. Each 1% of volume changes a by 0.33% and c by 0.34%.", "The integral of the spin density's size, which is 1.09 μB per atom, changes by −1.56% when squeezed and by +1.44% when stretched, so d ln m/d ln V is 0.75.", "The remaining notes are on the crystal's structure and ground state.", "The crystal's relaxation began in space group Fm-3m with 3 atoms in the primitive cell, and didn't keep that symmetry.", "Against the structure on which the magnetic orders were first compared, the lowest one's relaxation strains the crystal by up to 4.6%."]}, "run_times": {"this_property": ["r²SCAN relaxation in a fixed cell, 5 runs (6 atoms, 2,048 k-points, spin-polarised, 1 step): 4 to 6 s each on 16 vCPUs (AMD EPYC), summing to 26 s."]}}